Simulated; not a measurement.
{"formula": "MgFeAlO4", "space_group": "Imma", "property": "electric field gradients and quadrupole couplings", "method": {"name": "r²SCAN+U (U = 2.5 eV on Fe)", "program": "dft", "known_error": "In our tests on 74 crystals, none a known magnet or with a U, 83 quadrupole couplings lay typically 10% from the measured ones, but small ones can be far off, and in four salts with nearly degenerate d orbitals Fe's Mössbauer splittings were mostly 1.6 to 3 times too large."}, "notes": ["The gradients are for atoms at rest. Vzz is the tensor's principal value of largest size. A coupling is the size of eQVzz/h, for the isotope's tabulated quadrupole moment Q (Stone, IAEA, INDC(NDS)-0833, 2021). A site's number counts its element's sites in the structure's order.", "The gradients are those of the magnetic state, whose order, uneven filling of the orbitals or slight distortion can give a site a gradient or an asymmetry that the structure's symmetry forbids. Where it makes a site's atoms differ, the largest is given. An NQR line leaves out the hyperfine field of that order, which would split it.", "The remaining notes are on the crystal's structure and ground state.", "In our tests on oxides, the gap in r²SCAN with a U missed measured ones by 0.5 eV on average, and was about as often too wide as too narrow.", "r²SCAN+U can choose the wrong magnetic order, or give one to a crystal that really has none."], "caution": "Some of these results are doubtful; see the notes after them.", "structure": {"cell": {"a": 5.781, "b": 5.815, "c": 8.246}, "sites": [["Mg", "4a", 0, 0, 0], ["Fe", "4e", 0, 0.25, 0.618], ["Al", "4c", 0.25, 0.25, 0.25], ["O", "8h", 0, 0.0257, 0.2488], ["O", "8i", 0.2423, 0.25, 0.0203]], "relaxed_in": "r²SCAN+U (U = 2.5 eV on Fe)", "starting_structure": "a calculated one from the Alexandria database"}, "values": {"sites": {"Mg": {"Vzz_1e21_V_per_m2": 0.82, "asymmetry": 0.33, "isotope": "25Mg", "quadrupole_coupling_size_MHz": 3.95, "highest_NQR_line_MHz": 1.16}, "Fe": {"Vzz_1e21_V_per_m2": 1.11, "asymmetry": 0.61}, "Al": {"Vzz_1e21_V_per_m2": -1.07, "asymmetry": 0.52, "Vzz_axis": "along c (towards a neighbouring O)", "isotope": "27Al", "quadrupole_coupling_size_MHz": 3.79, "highest_NQR_line_MHz": 1.08}, "O1": {"Vzz_1e21_V_per_m2": -4.04, "asymmetry": 0.94, "isotope": "17O", "quadrupole_coupling_size_MHz": 2.5, "highest_NQR_line_MHz": 0.668}, "O2": {"Vzz_1e21_V_per_m2": 4.57, "asymmetry": 0.41, "isotope": "17O", "quadrupole_coupling_size_MHz": 2.83, "highest_NQR_line_MHz": 0.823}}}, "ground_state": {"method": "r²SCAN+U", "program": "dft", "energy_above_hull_meV_per_atom": 31, "magnetic_order": "antiferromagnetic"}, "notes_on_the_results": {"notes": ["By Löwdin's projections, Al's p orbital along the axis of Vzz holds 0.47 electrons, and the two across it 0.45 each on average. These counts move charge from anions to cations, so they compare only between sites with like neighbours, and to about 0.03 electron. In our tests an imbalance of under 0.2 electron followed the gradient poorly.", "Where the asymmetry is near 1, Vzz's sign and axis say little."]}, "run_times": {"this_property": ["r²SCAN+U single point with electric field gradients (28 atoms, 150 k-points, spin-polarised): 30 s on 16 vCPUs (Intel Xeon).", "r²SCAN+U single point (28 atoms, 150 k-points, spin-polarised): 40 s on 16 vCPUs (Intel Xeon).", "Together these used 19 vCPU-minutes."]}}